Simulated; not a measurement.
{"formula": "VP2", "space_group": "C2/m", "property": "surface energy and work function", "of": {"face": "(0 0 1)", "termination": "P, with V at 1.70 Å beneath it as cut"}, "method": {"name": "r²SCAN on a slab", "program": "dft", "known_error": "In our r²SCAN tests, work functions were 0.2 eV too low on average and up to 0.7 (37 faces of 16 crystals), and five elements' mean surface energies within 21% of measurement; compounds' are untested."}, "notes": ["The surface stress is rough: in our test on one face of a metal, it went from 0.8 to 1.9 N/m with the mesh and the thickness.", "The cut breaks 22.9 P–P (2.22 to 2.57 Å) and 15.3 V–P (2.43 Å) bonds per nm², for the two new faces together.", "The slab is bare and stoichiometric. A learned potential (PET-OMat) chose its cut and starting positions, from which r²SCAN relaxed it. A reconstruction may have been missed, and no other thickness was tried."], "caution": "Some of these results are doubtful; see the notes after them.", "values": {"surface_energy_J_per_m2": 1.76, "work_function_eV": 5.22, "tensile_surface_stress_averaged_over_directions_N_per_m": 4.4, "outer_atoms_move_out_from_slab_middle_A": {"P": -0.52}}, "structure": {"cell": {"a": 8.41, "b": 3.111, "c": 7.157, "beta": 119.19}, "sites": [["V", "4i", 0.1564, 0, 0.1983], ["P", "4i", 0.1428, 0, 0.5302], ["P", "4i", 0.3992, 0, 0.0968]], "relaxed_in": "r²SCAN", "starting_structure": "a calculated one from the Materials Project", "slab": {"atoms": 12, "thickness_A": 12.5, "surface_cell": {"a": 3.11, "b": 4.48, "gamma": 110.3}}}, "ground_state": {"method": "r²SCAN", "program": "dft", "energy_above_hull_meV_per_atom": 0, "magnetic_order": "none"}, "notes_on_the_results": {"notes": ["Relaxing forms new P–P bonds of 2.46 Å in place of severed ones.", "It moves P atoms by up to 1.0 Å, so the values are of a face that has rearranged, and may no longer end as it was cut."]}, "run_times": {"this_property": ["The learned potential PET-OMat, first guess at the structure, which DFT may not use (6 atoms): 10 s on 4 vCPUs (AMD EPYC).", "The learned potential PET-OMat, screening and relaxations of candidate slabs, 3 runs (at most 112 atoms): from 44 s (1 face) to 2.8 min (13 faces) on 16 vCPUs (AMD EPYC), summing to 4.3 min.", "r²SCAN relaxation in a fixed cell, 3 runs (cell with vacuum): from 13 s (12 atoms, 144 k-points, 6 steps) to 28 s (24 atoms, 72 k-points, 6 steps) on 16 vCPUs (AMD EPYC), summing to 63 s.", "r²SCAN single point, 6 runs: from 10 s (6 atoms, 2,592 k-points) to 34 s (24 atoms, 162 k-points, cell with vacuum) on 16 vCPUs (AMD EPYC), summing to 1.8 min.", "Together these used 1.9 vCPU-hours.", "These runs were for 3 cuts of its faces together."]}}